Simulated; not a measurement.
{"formula": "BaSr2Al4", "space_group": "Immm", "property": "orbital make-up of the electronic states", "method": {"name": "r²SCAN, with Löwdin's projections of the states", "program": "our DFT code", "known_error": "In our tests on 61 crystals, our DFT code and VASP agreed within 0.05 eV on a centre and 1 point on a share nine times in ten, but another choice of orbitals often changes a share by 10 to 60% of itself, and typically moves a centre by 0.1 eV, or by 0.3 for an early metal's d and 0.7 for a metal's p."}, "notes": ["Our DFT code projects the states on free atoms' orbitals, made orthogonal by Löwdin's method, and our own script averages over energy, so counts and shares are approximate.", "A shell's centre is the mean energy of the middle 80% of its filled states, over all its element's atoms, and its marks are the means around their 10% and 90% points. Its count includes its share of the bonds, so a formally empty shell has one too.", "Energies are from the Fermi level, and states are counted down to −17 eV. A shell may have gaps between its marks, so its centre is a mean and needn't be a level. Weight in a distant band can pull a mark far out, and the centre too.", "Densities of states are of both spins, and are converged to about 5%, except beside narrow peaks and in dips. Those at the Fermi level are averaged over about 0.1 eV, so beside a steep edge they take in its tail.", "The rest of the states lies in shells that aren't named, such as most elements' outer s, or in no orbital, as between the atoms. Most metals' empty p shells aren't projected on, so their neighbours' counts and shares take in part of that weight.", "The empty d shells of Ba and Sr are projected on for the shares, and not for the counts.", "The d shells of Ba and Sr are wide enough to take in part of the neighbours' states, so their weight at the Fermi level can be too high.", "These states are calculated without spin–orbit coupling, which would split Ba 5p."], "structure": {"cell": {"a": 4.57, "b": 5.062, "c": 19.99}, "sites": [["Ba", "2a", 0, 0, 0], ["Sr", "4j", 0.5, 0, 0.1851], ["Al", "4i", 0, 0, 0.4323], ["Al", "4j", 0.5, 0, 0.366]], "relaxed_in": "r²SCAN", "starting_structure": "a calculated one from the Alexandria database"}, "values": {"filled_shells": {"Ba 5p": {"electrons_per_atom": 6.0, "centre_eV": -13.43, "lower_mark_eV": -13.5, "upper_mark_eV": -13.1}, "Al 3p": {"electrons_per_atom": 2.8, "centre_eV": -1.43, "lower_mark_eV": -4.7, "upper_mark_eV": -0.2}}, "states_at_the_fermi_level_per_eV_per_atom": 0.72, "mean_states_per_eV_per_atom_in_ranges_from_the_fermi_level": {"−1.5 to 0 eV": 0.78, "−0.3 to 0 eV": 0.93, "0 to 0.3 eV": 0.56, "0 to 1.5 eV": 0.55}, "shares_at_the_fermi_level_percent": {"Al 3p": 59, "Sr 4d": 22, "Ba 5d": 13, "the rest": 6}, "states_at_the_fermi_level_per_eV_per_atom_of_its_element": {"Ba 5d": 0.67, "Sr 4d": 0.56, "Al 3p": 0.74}}, "ground_state": {"method": "r²SCAN", "program": "our DFT code", "energy_above_hull_meV_per_atom": 64, "magnetic_order": "none"}, "notes_on_the_results": {"notes": ["Within 1.5 eV of the Fermi level the density of states, per eV and atom and averaged over about 0.1 eV, is highest (1.23) at −0.40 eV. It stays above half of that from −0.72 to +0.08 eV. Within 1.5 eV of the Fermi level it is lowest (0.38) at +0.65 eV."]}, "run_times": {"this_property": ["Our DFT code, r²SCAN single point with density of states, 2 runs (7 atoms, 8×8×8 k-mesh, 15×15×15 k-mesh for the density of states): 27 to 29 s each on 16 vCPUs (AMD EPYC).", "Of these, the runs added for the analysis of the shells (methods run: r²SCAN) used 7.2 vCPU-minutes.", "Of these, the runs added for the analysis of the Fermi level (methods run: r²SCAN) used 7.7 vCPU-minutes.", "A calculation may also rest on runs that weren't added for it."]}}